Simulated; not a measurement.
{"property": "hyperfine couplings of a paramagnetic defect, as ESR and ENDOR would see them", "host": "bixbyite Y₂O₃", "formula": "Y2O3", "defect": "Si on a site of Y", "symbol": "Si_Y", "charge": 0, "spin_S": "1/2", "lies_on": "site 2 of Y's 2 kinds (6 O at a mean 2.28 Å in the crystal)", "method": "Every coupling is calculated by DFT, and not measured, in the plane-wave PAW program VASP 6.6.1 (a patched build), with the tensors as in Szász, Hornos, Marsman and Gali (Phys. Rev. B 88, 075202). Each is under its method's name: the screened hybrid HSE06; DD-PBE0, an unscreened hybrid with a share of 1/ε∞ = 0.267 of exact exchange (with ε∞ from r²SCAN in our DFT code); the meta-GGA r²SCAN; or the GGA PBEsol. With less exact exchange a trapped carrier tends to spread further. The cell has 160 sites, on r²SCAN's lattice from our DFT code, with the Γ point alone, a cutoff of 400 eV and the PAW files O, Si_GW and Y_sv. The starting structure and the spin came from an earlier search over sites, shapes and spins, in r²SCAN and HSE06 in our DFT code. HSE06 relaxed it at that spin, aiming at forces under 0.05 eV/Å. Each method was then made self-consistent at that one structure and spin, from HSE06's orbitals. The contact term includes VASP's perturbative term for the core's polarisation at O, which VASP finds with a GGA's potential in every method. It leaves out the frozen core's polarisation at Si and Y. The calculation is scalar-relativistic, with no spin–orbit coupling, and so has no g shift and no orbital term. It has no vibrations either. Nuclear spins, moments and abundances are from EasySpin's table, after Stone (IAEA INDC(NDS)-0658 and 0650).", "lab_check": "Couplings of a host's own d metal, or of a guest like it, with spin in its d shell are hardly checked, and may be as poor as those of other transition metals. For transition-metal guests' own nuclei, the method missed its check against 28 measured couplings: HSE06's median error in a coupling's size was 39%, with 8 within 30%. DD-PBE0's was 39%, r²SCAN's 51% and PBEsol's 48%. Even the 16 d³ and d⁵ ions of V to Fe, which have little orbital moment, were all too small in size in HSE06, by 30 to 57%. The 5 d⁷ and d⁸ ions of Co, Ni and Cu, whose orbital term is left out, were all too large, by 15 to 216%. For nuclei other than transition-metal guests' own, the method passed its check against 73 measured couplings of 45 centres: HSE06's median error in a coupling's size was 7%, with 65 within 30%. DD-PBE0's was 7%, r²SCAN's 10% and PBEsol's 19%. HSE06's median error in 16 measured quadrupole couplings' sizes was 8%, and 58 of 71 centres had the point group of their source's model. Signs weren't checked, and many of the measured values were read from abstracts or from others' tables. Another 8 measured centres have no finished calculation.", "known_error": "In tests in HSE06 on a few centres, the largest coupling of the atom with the most spin changed by up to 7% in a cell twice as large (5 centres, in SiC, AlN, Si₃N₄ and HfO₂), by up to 3% with a higher cutoff and finer grids (9 centres), and by under 1% when relaxed further (10). In the first two of those tests, weaker couplings changed by up to 11% and 6%. All of those were at the Γ point. For five more centres in smaller cells of InGaZnO₄, In₂O₃ and ZnO, three of them at a mean-value point, the higher cutoff and finer grids changed none by over 4%. In narrower gaps the spin reaches further, and the errors are larger: for Se⁺ in Si, in PBEsol, 512 sites on a mesh changed the nearest Si's coupling by about 20%, and a weaker one by over a factor of two. Each PAW file was tested on a few small radicals or free ions, against all-electron X2C in PySCF in the same functional, with the coupling's operator by our own code. Each isotope below has VASP's error in a for the worst test with s-like spin, and for the worst with pure p or d spin, whose a comes from polarisation alone, where there was such a test. Those errors are percentages of the all-electron HSE06 value, and a positive one lies on the side away from zero. With p or d spin, much of r²SCAN's and PBEsol's difference from HSE06 in a is this error in the core's treatment, so b and the atoms' spins compare the functionals more fairly. The field gradients weren't tested in that way. Quadrupole couplings of B, Zn, Ga, Ge and In may be somewhat off. Searching 61 defects again, with three times the random moves, found a lower state at 7 of their 183 stable charges (4%).", "definitions": "Couplings are for H = S·A·I, with the state's whole spin S, and include the sign of the isotope's magnetic moment. The isotropic part a is the contact term. The axial part b is half of the dipolar principal value of largest size, so an axial tensor has a + 2b along its axis and a − b across it. At g = 2, 28.0 MHz splits a line by 1 mT. Vzz is the electric field gradient's principal value of largest size, and η is |Vxx − Vyy|/|Vzz|. In the methods other than HSE06, b and Vzz are from the principal values whose axes lie nearest to HSE06's. An atom's spin is the net spin, in electrons, of all the space that is nearer to it than to any other atom, so a vacancy's is shared among its neighbours. The parts by angular momentum are those within its PAW sphere, which misses much of a diffuse orbital and can take in some of a neighbour's. Places are in Å from the defect's middle. They and the axes are in the Cartesian frame of the primitive cell below. A small v is a vacancy.", "notes": ["In the search this charge was never the lowest, at any Fermi level in the gap, so it would be seen only out of equilibrium, as after light or irradiation.", "Spin lies in the d shell of Y. Except in high-spin d⁵ and octahedral d³, the missing orbital term can change its couplings by up to a factor of three, or even their sign."], "structure_in_HSE06": {"in_words": "One Si lies 0.38 Å from a 6-fold site of Y, with 4 O at 1.66 to 1.69 Å.", "atoms_as_element_x_y_z_spin": ["Si 0.00 0.00 0.00 0.01", "O -0.85 -1.01 -1.01 0.05", "O -0.84 1.01 1.06 0.00", "O 1.04 0.91 -0.98 0.00", "O 1.04 -0.92 0.97 0.00", "O -1.83 1.71 -1.60 0.00", "O -1.87 -1.82 1.52 0.00", "Y -2.60 -0.02 -2.72 0.23", "Y -0.06 -2.97 -2.76 0.22"]}, "spin_on_all_atoms_by_element": {"HSE06": {"O": 0.38, "Si": 0.01, "Y": 0.62}, "DD-PBE0": {"O": 0.38, "Si": 0.01, "Y": 0.62}, "r²SCAN": {"O": 0.38, "Si": 0.01, "Y": 0.61}, "PBEsol": {"O": 0.39, "Si": 0.01, "Y": 0.6}}, "isotopes": {"²⁹Si": {"I": "1/2", "γ/2π_MHz/T": -8.465, "natural_abundance_percent": 4.6832, "tests_on_radicals": {"with s-like spin": {"all_electron_a_in_HSE06_MHz": -416, "VASP's_error_percent": {"HSE06": 1, "r²SCAN": -5, "PBEsol": 2}}, "with pure p spin": {"all_electron_a_in_HSE06_MHz": -145, "VASP's_error_percent": {"HSE06": 3, "r²SCAN": -15, "PBEsol": 8}}, "VASP's_error_in_b_in_HSE06_percent": -1}}, "⁸⁹Y": {"I": "1/2", "γ/2π_MHz/T": -2.095, "natural_abundance_percent": 100.0, "tests_on_radicals": {"with pure d spin": "none", "with s-like spin": {"all_electron_a_in_HSE06_MHz": -782, "VASP's_error_percent": {"HSE06": 3, "r²SCAN": 4, "PBEsol": 3}}, "VASP's_error_in_b_in_HSE06_percent": 8}}, "¹⁷O": {"I": "5/2", "γ/2π_MHz/T": -5.774, "Q_barn": -0.0256, "natural_abundance_percent": 0.038, "tests_on_radicals": {"with s-like spin": {"all_electron_a_in_HSE06_MHz": -275, "VASP's_error_percent": {"HSE06": 3, "r²SCAN": 15, "PBEsol": 6}}, "with pure p spin": {"all_electron_a_in_HSE06_MHz": -58.8, "VASP's_error_percent": {"HSE06": 5, "r²SCAN": 69, "PBEsol": 19}}, "VASP's_error_in_b_in_HSE06_percent": 2}}}, "about_the_shells": "No symmetry was imposed on the runs. The approximate point group has those of the crystal's operations that keep the nearby atoms within 0.07 Å (0.2 Å in a flexible network, if its bonds match), and the main spins and their couplings within 15%, in HSE06 or on a mesh if one was run. Spins and tensors are averaged over it, since the supercell and its k-point often have less symmetry than the defect. Where they split like nuclei by more than that, the group found is too low. A shell is the nuclei of one element that lie about as far from the defect's middle and whose principal values match within about 5% of the largest, by symmetry or by chance. Its values are their mean, and its place, neighbours and axis are those of one of them. Only the defect's own atoms, those with the most spin and the most strongly coupled are given, and none that lies nearly as close to the defect's image in the next cell. The values are for one frozen structure, whose spin can be gathered on fewer atoms than ESR finds. A real centre that hops or tunnels between like distortions shows their average, and one on another of the host's sites may differ.", "approximate_point_group": "C1", "shells": [{"nucleus": "²⁹Si", "count": 1, "role": "the defect's own", "place_Å": "0.00 0.00 0.00", "from_the_nearest_atom_with_the_most_spin_Å": 3.77, "neighbours": "4 O at 1.66 to 1.69 Å", "spin_on_each_atom": {"HSE06": 0.005, "DD-PBE0": 0.005, "r²SCAN": 0.006, "PBEsol": 0.006}, "spin_in_its_sphere_in_HSE06": {"s": 0.002, "p": 0.002}, "isotropic_a_MHz": {"HSE06": -23.8, "DD-PBE0": -23.2, "r²SCAN": -25.2, "PBEsol": -31.1}, "axial_b_MHz": {"HSE06": -0.77, "DD-PBE0": -0.79, "r²SCAN": -0.79, "PBEsol": -0.66}, "principal_values_in_HSE06_MHz": [-25.3, -23.1, -22.9], "axis_of_b_in_HSE06": "0.67 0.66 0.33"}, {"nucleus": "⁸⁹Y", "count": 1, "role": "the one with the most spin in HSE06", "place_Å": "-2.60 -0.02 -2.72", "neighbours": "6 O at 2.20 to 2.65 Å", "spin_on_each_atom": {"HSE06": 0.234, "DD-PBE0": 0.234, "r²SCAN": 0.233, "PBEsol": 0.211}, "spin_in_its_sphere_in_HSE06": {"s": 0.018, "p": 0.035, "d": 0.101, "f": 0.002}, "isotropic_a_MHz": {"HSE06": -79.8, "DD-PBE0": -80.2, "r²SCAN": -81.4, "PBEsol": -80.3}, "axial_b_MHz": {"HSE06": -4.23, "DD-PBE0": -4.33, "r²SCAN": -4.48, "PBEsol": -3.69}, "principal_values_in_HSE06_MHz": [-88.3, -76.2, -75.0], "axis_of_b_in_HSE06": "-0.58 0.79 0.22"}, {"nucleus": "⁸⁹Y", "count": 1, "place_Å": "-0.06 -2.97 -2.76", "from_the_nearest_atom_with_the_most_spin_Å": 3.9, "neighbours": "6 O at 2.22 to 2.75 Å", "spin_on_each_atom": {"HSE06": 0.215, "DD-PBE0": 0.216, "r²SCAN": 0.212, "PBEsol": 0.191}, "spin_in_its_sphere_in_HSE06": {"s": 0.015, "p": 0.04, "d": 0.088, "f": 0.003}, "isotropic_a_MHz": {"HSE06": -67.9, "DD-PBE0": -68.2, "r²SCAN": -67.2, "PBEsol": -66.7}, "axial_b_MHz": {"HSE06": -5.18, "DD-PBE0": -5.28, "r²SCAN": -5.51, "PBEsol": -4.54}, "principal_values_in_HSE06_MHz": [-78.2, -63.6, -61.8], "axis_of_b_in_HSE06": "0.73 -0.61 0.30"}, {"nucleus": "¹⁷O", "count": 1, "place_Å": "-0.85 -1.01 -1.01", "from_the_nearest_atom_with_the_most_spin_Å": 2.65, "neighbours": "1 Si at 1.66 Å and 3 Y at 2.52 to 2.75 Å", "spin_on_each_atom": {"HSE06": 0.052, "DD-PBE0": 0.053, "r²SCAN": 0.05, "PBEsol": 0.046}, "spin_in_its_sphere_in_HSE06": {"s": 0.004, "p": 0.007}, "isotropic_a_MHz": {"HSE06": -36.5, "DD-PBE0": -36.9, "r²SCAN": -37.6, "PBEsol": -35.9}, "core's_part_of_a_in_HSE06_MHz": 0.57, "axial_b_MHz": {"HSE06": -1.81, "DD-PBE0": -1.88, "r²SCAN": -1.99, "PBEsol": -1.31}, "principal_values_in_HSE06_MHz": [-40.1, -34.9, -34.4], "axis_of_b_in_HSE06": "0.17 0.08 0.98", "quadrupole_coupling_eQVzz/h_MHz": {"HSE06": -4.13, "DD-PBE0": -4.14, "r²SCAN": -3.94, "PBEsol": -3.84}, "η_in_HSE06": 0.32}, {"nucleus": "¹⁷O", "count": 2, "place_Å": "-1.65 -3.94 -4.10", "from_the_nearest_atom_with_the_most_spin_Å": 4.26, "neighbours": "4 Y at 2.23 to 2.30 Å", "spin_on_each_atom": {"HSE06": 0.064, "DD-PBE0": 0.065, "r²SCAN": 0.063, "PBEsol": 0.057}, "spin_in_its_sphere_in_HSE06": {"s": 0.002, "p": 0.013}, "isotropic_a_MHz": {"HSE06": -17.7, "DD-PBE0": -18.1, "r²SCAN": -19.3, "PBEsol": -16.0}, "core's_part_of_a_in_HSE06_MHz": 2.03, "axial_b_MHz": {"HSE06": -3.33, "DD-PBE0": -3.42, "r²SCAN": -3.64, "PBEsol": -2.73}, "principal_values_in_HSE06_MHz": [-24.3, -14.6, -14.0], "axis_of_b_in_HSE06": "-0.10 0.99 0.09", "quadrupole_coupling_eQVzz/h_MHz": {"HSE06": -1.0, "DD-PBE0": -1.02, "r²SCAN": -1.07, "PBEsol": -0.96}, "η_in_HSE06": 0.34}, {"nucleus": "¹⁷O", "count": 1, "place_Å": "1.20 -1.43 -3.73", "from_the_nearest_atom_with_the_most_spin_Å": 4.17, "neighbours": "4 Y at 2.21 to 2.30 Å", "spin_on_each_atom": {"HSE06": 0.058, "DD-PBE0": 0.059, "r²SCAN": 0.057, "PBEsol": 0.051}, "spin_in_its_sphere_in_HSE06": {"s": 0.002, "p": 0.009}, "isotropic_a_MHz": {"HSE06": -13.8, "DD-PBE0": -14.1, "r²SCAN": -15.4, "PBEsol": -12.4}, "core's_part_of_a_in_HSE06_MHz": 1.45, "axial_b_MHz": {"HSE06": -2.48, "DD-PBE0": -2.57, "r²SCAN": -2.84, "PBEsol": -1.96}, "principal_values_in_HSE06_MHz": [-18.7, -11.5, -11.1], "axis_of_b_in_HSE06": "0.99 -0.05 0.12", "quadrupole_coupling_eQVzz/h_MHz": {"HSE06": 0.8, "DD-PBE0": 0.81, "r²SCAN": 0.88, "PBEsol": 0.84}, "η_in_HSE06": 0.92}, {"nucleus": "¹⁷O", "count": 1, "place_Å": "-1.29 1.08 -4.27", "from_the_nearest_atom_with_the_most_spin_Å": 2.31, "neighbours": "4 Y at 2.21 to 2.31 Å", "spin_on_each_atom": {"HSE06": 0.04, "DD-PBE0": 0.041, "r²SCAN": 0.039, "PBEsol": 0.035}, "spin_in_its_sphere_in_HSE06": {"s": 0.001, "p": 0.007}, "isotropic_a_MHz": {"HSE06": -10.8, "DD-PBE0": -11.0, "r²SCAN": -12.0, "PBEsol": -10.5}, "core's_part_of_a_in_HSE06_MHz": 1.02, "axial_b_MHz": {"HSE06": -1.8, "DD-PBE0": -1.86, "r²SCAN": -2.11, "PBEsol": -1.29}, "principal_values_in_HSE06_MHz": [-14.4, -9.1, -8.89], "axis_of_b_in_HSE06": "-0.14 0.98 -0.15", "quadrupole_coupling_eQVzz/h_MHz": {"HSE06": -0.89, "DD-PBE0": -0.9, "r²SCAN": -0.97, "PBEsol": -0.9}, "η_in_HSE06": 0.54}, {"nucleus": "¹⁷O", "count": 1, "place_Å": "-1.30 -1.07 -6.57", "from_the_nearest_atom_with_the_most_spin_Å": 4.2, "neighbours": "4 Y at 2.25 to 2.30 Å", "spin_on_each_atom": {"HSE06": 0.035, "DD-PBE0": 0.036, "r²SCAN": 0.035, "PBEsol": 0.034}, "spin_in_its_sphere_in_HSE06": {"s": 0.001, "p": 0.007}, "isotropic_a_MHz": {"HSE06": -8.24, "DD-PBE0": -8.41, "r²SCAN": -9.53, "PBEsol": -8.13}, "core's_part_of_a_in_HSE06_MHz": 1.15, "axial_b_MHz": {"HSE06": -1.83, "DD-PBE0": -1.88, "r²SCAN": -2.17, "PBEsol": -1.58}, "principal_values_in_HSE06_MHz": [-11.9, -6.45, -6.37], "axis_of_b_in_HSE06": "0.16 -0.17 0.97", "quadrupole_coupling_eQVzz/h_MHz": {"HSE06": -0.82, "DD-PBE0": -0.82, "r²SCAN": -0.89, "PBEsol": -0.82}, "η_in_HSE06": 0.26}], "agreement_between_methods": {"about": "Each is against HSE06. The overlap is 1 − Σ|s − s′|/Σ(|s| + |s′|) over all atoms, and is 1 where their spins are the same. The counts and the mean are over the shells above that have a principal value of 5 MHz or more in HSE06, and the mean is of the changes' sizes, in the principal value whose axis lies nearest to that of HSE06's largest. DD-PBE0 has nearly HSE06's share of exact exchange in this host, so their agreement is little test.", "DD-PBE0": {"overlap_of_the_atoms'_spins": 1.0, "shells_with_the_same_sign_of_a": "8 of 8", "same_strongest_shell": true, "mean_change_in_the_largest_principal_value_percent": 2}, "r²SCAN": {"overlap_of_the_atoms'_spins": 0.98, "shells_with_the_same_sign_of_a": "8 of 8", "same_strongest_shell": true, "mean_change_in_the_largest_principal_value_percent": 8}, "PBEsol": {"overlap_of_the_atoms'_spins": 0.92, "shells_with_the_same_sign_of_a": "8 of 8", "same_strongest_shell": true, "mean_change_in_the_largest_principal_value_percent": 9}}, "host_crystal": {"space_group": "Ia-3", "primitive_cell_Å": ["5.3045 5.3045 5.3045", "5.3045 -5.3045 -5.3045", "-5.3045 5.3045 -5.3045"], "supercell_matrix": [[-1, 1, 0], [0, -1, 1], [1, 2, 1]], "nearest_image_Å": 15}, "run_times": ["a rough start in PBEsol or PBEsol+U, an HSE06 relaxation, and the couplings in HSE06 and then in the three other methods, in VASP (160 atoms): 6,008 s on 32 vCPUs (Intel Xeon)."]}